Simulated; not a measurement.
{"formula": "Ba3CrN4", "space_group": "Pnma", "property": "band gap under pressure", "method": {"name": "r²SCAN, from cells of slightly less and more volume with the shape and atoms relaxed, at 0 K", "program": "dft", "known_error": "In our tests of r²SCAN on nine mostly stiff crystals without moments, the gap's dE/d ln V was on average 1.0 eV from the measured one and its dE/dP 7 meV per GPa, though a soft crystal's error per GPa can be many times that."}, "notes": ["The remaining notes are on the crystal's structure and ground state.", "The gap in r²SCAN is typically 20 to 30% too narrow, by our tests."], "caution": "Some of these results are doubtful; see the notes after them.", "structure": {"cell": {"a": 7.75, "b": 9.554, "c": 7.903}, "sites": [["Ba", "4c", 0.1542, 0.25, 0.0813], ["Ba", "8d", 0.0493, 0.5451, 0.2829], ["Cr", "4c", 0.2212, 0.25, 0.516], ["N", "4c", 0.014, 0.25, 0.4343], ["N", "4c", 0.2083, 0.25, 0.7381], ["N", "8d", 0.1698, 0.5986, 0.9558]], "relaxed_in": "r²SCAN", "starting_structure": "a calculated one from the Alexandria database"}, "values": {"gap_slope_with_pressure_meV_per_GPa": -8.2, "gap_slope_with_log_volume_eV": 0.61, "least_direct_gap_slope_with_log_volume_eV": 0.61, "hydrostatic_bulk_modulus_GPa": 75.0}, "ground_state": {"method": "r²SCAN", "program": "dft", "energy_above_hull_meV_per_atom": 27, "band_gap_eV": 1.91, "magnetic_order": "none"}, "notes_on_the_results": {"notes": ["With 2% less and more volume (steps of 0.02 in ln V), and the shape and atoms relaxed, the pressure changes by +1.60 and −1.40 GPa, which is a bulk modulus of 75.0 GPa. Each 1% of volume changes a by 0.19%, b by 0.55% and c by 0.26%.", "The r²SCAN gap changes by −11 meV when squeezed and by +13 meV when stretched, so dE/d ln V is 0.61 eV and dE/dP is −8.2 meV per GPa.", "The gap stays direct, so the least direct gap has nearly the same slope.", "A slope of under 1 eV in the volume is within the method's error, so even its sign is unsure.", "The remaining notes are on the crystal's structure and ground state.", "The crystal lies 27 meV per atom above another structure of this formula, one built by analogy with a form of Sr₃CrN₄, in space group Pbca."]}, "run_times": {"this_property": ["r²SCAN relaxation in a fixed cell, 8 runs (32 atoms, 72 k-points): from 30 s (4 steps) to 52 s (6 steps) on 16 vCPUs (AMD EPYC), summing to 5.3 min.", "r²SCAN single point with band energies, 3 runs (32 atoms, 3×3×3 k-mesh, bands at 42 k-points): 19 to 24 s each on 16 vCPUs (AMD EPYC), summing to 64 s.", "Together these used 1.7 vCPU-hours."]}}